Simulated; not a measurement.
{"series": "Gases splitting across Zn–O in amorphous Zn₂SiO₄", "what_changes": "the gas", "about": "These values are gathered from the members' own records, and the series may have further members that aren't given here. A pair of members is compared in the methods that have both. The methods disagree on it if two put it in opposite orders, each by more than any stated margin, and it's otherwise too close to tell if one is within that margin. Signs are counted likewise. A percentage is null where the mean size is within the margin. Agreement between methods doesn't show that they're right.", "quantities": [{"quantity": "the lowest top over the free gas, in eV"}, {"quantity": "the barrier at the bond with the lowest top, in eV", "methods_and_checks": ["Plane-wave PAW DFT in VASP 6.6.1, at Γ, in periodic amorphous cells with no surface, which a learned potential quenched or annealed and DFT relaxed. The learned potential PET-MAD searched the bonds, and r²SCAN+rVV10 repeated a few. The other methods are single points at its structures. A molecule H–Y splits across a bond M–X, to give M–Y and X–H. It reacts, with no second one to help it, and energies have no zero-point term. A top is a path's highest saddle, and its barrier counts from the lowest minimum found before it, inside the film. A lowest value is among the few bonds that DFT repeated, and a typical one is a mean over about three near the potential's median. Energies over the free gas include the strain of making room in a cell of fixed volume, which a surface would spare, and which can outweigh the bonds' own energies in a dense film or for a large molecule. At a metal, Y usually ends among several cations, of which M is only one and needn't be the nearest, so a film's different bonds can give much the same products. In a silicate X may have no second Si, so that the reaction there cuts no bridge between two Si. These reactions missed our thin check against measurements: the lowest energies of reaction were about 1.1 eV (530%) too low, the measured ones lay between our lowest and typical ones, and one of three orders was wrong. In small molecules all four functionals put such tops about 0.2 eV (15%) under CCSD(T)'s, so their agreement doesn't bound the error. A typical value is also unsure by about 0.2 eV (11 to 27%), from the choice of bonds. In films with a metal, a harder search moved values by up to 0.4 eV (about half their size), and a large molecule's typical ones by far more."], "members": [{"member": "H₂", "note": "The path's own end is only 0.16 eV under its top, so the way on to the products' lowest form may pass higher.", "r²SCAN+rVV10": 0.28, "r²SCAN": 0.28, "rev-vdW-DF2": 0.27, "PBE0-D3(BJ)": 0.29}, {"member": "NH₃", "r²SCAN+rVV10": 1.39, "r²SCAN": 1.4, "rev-vdW-DF2": 1.35, "PBE0-D3(BJ)": 1.44}, {"member": "H₂O", "note": "Of the 6 bonds studied, the molecule falls apart from a start with the bond already open at 1. M and X stay bonded.", "r²SCAN+rVV10": 0.27, "r²SCAN": 0.26, "rev-vdW-DF2": 0.34, "PBE0-D3(BJ)": 0.26}, {"member": "CH₃OH", "note": "Of the 6 bonds studied, the molecule splits at another bond first at 1. ", "r²SCAN+rVV10": 0.44, "r²SCAN": 0.43, "rev-vdW-DF2": 0.5, "PBE0-D3(BJ)": 0.43}, {"member": "HF", "note": "Of the 6 bonds studied, the molecule falls apart from a start with the bond already open at 2, falls apart with no barrier once it's put there at 1 and splits at another bond first at 1."}, {"member": "HCl", "note": "Of the 6 bonds studied, the molecule falls apart with no barrier once it's put there at 4, splits at another bond first at 1 and falls apart from a start with the bond already open at 1. By the potential, the molecule splits at another bond first at 4 of 24 random bonds, so it may have easier ways to react."}], "agreement": {"margin": 0.1, "all methods": {"on_each_member's_sign": {"agree": 4, "disagree": 0}, "on_each_pair's_order": {"agree": 5, "disagree": 0, "too_close_to_tell": 1}}, "r²SCAN against r²SCAN+rVV10": {"on_each_member's_sign": {"agree": 4, "disagree": 0}, "on_each_pair's_order": {"agree": 5, "disagree": 0, "too_close_to_tell": 1}, "mean_difference": -0.0025, "mean_absolute_difference_as_percent_of_the_mean_size": 1.3, "mean_absolute_difference_in_changes_between_members_as_percent_of_their_mean_size": 2.0}, "rev-vdW-DF2 against r²SCAN+rVV10": {"on_each_member's_sign": {"agree": 4, "disagree": 0}, "on_each_pair's_order": {"agree": 5, "disagree": 0, "too_close_to_tell": 1}, "mean_difference": 0.02, "mean_absolute_difference_as_percent_of_the_mean_size": 7.6, "mean_absolute_difference_in_changes_between_members_as_percent_of_their_mean_size": 11.4}, "PBE0-D3(BJ) against r²SCAN+rVV10": {"on_each_member's_sign": {"agree": 4, "disagree": 0}, "on_each_pair's_order": {"agree": 5, "disagree": 0, "too_close_to_tell": 1}, "mean_difference": 0.01, "mean_absolute_difference_as_percent_of_the_mean_size": 3.4, "mean_absolute_difference_in_changes_between_members_as_percent_of_their_mean_size": 5.7}}}, {"quantity": "the lowest energy of reaction, in eV"}, {"quantity": "a typical top over the free gas, in eV", "methods_and_checks": ["Plane-wave PAW DFT in VASP 6.6.1, at Γ, in periodic amorphous cells with no surface, which a learned potential quenched or annealed and DFT relaxed. The learned potential PET-MAD searched the bonds, and r²SCAN+rVV10 repeated a few. The other methods are single points at its structures. A molecule H–Y splits across a bond M–X, to give M–Y and X–H. It reacts, with no second one to help it, and energies have no zero-point term. A top is a path's highest saddle, and its barrier counts from the lowest minimum found before it, inside the film. A lowest value is among the few bonds that DFT repeated, and a typical one is a mean over about three near the potential's median. Energies over the free gas include the strain of making room in a cell of fixed volume, which a surface would spare, and which can outweigh the bonds' own energies in a dense film or for a large molecule. At a metal, Y usually ends among several cations, of which M is only one and needn't be the nearest, so a film's different bonds can give much the same products. In a silicate X may have no second Si, so that the reaction there cuts no bridge between two Si. These reactions missed our thin check against measurements: the lowest energies of reaction were about 1.1 eV (530%) too low, the measured ones lay between our lowest and typical ones, and one of three orders was wrong. In small molecules all four functionals put such tops about 0.2 eV (15%) under CCSD(T)'s, so their agreement doesn't bound the error. A typical value is also unsure by about 0.2 eV (11 to 27%), from the choice of bonds. In films with a metal, a harder search moved values by up to 0.4 eV (about half their size), and a large molecule's typical ones by far more."], "members": [{"member": "H₂", "note": "It's over 3 bonds. A doubt at one of them: The path's own end is only 0.19 eV under its top, so the way on to the products' lowest form may pass higher.", "r²SCAN+rVV10": 1.71, "r²SCAN": 1.83, "rev-vdW-DF2": 1.87, "PBE0-D3(BJ)": 1.66}, {"member": "NH₃", "note": "It's over 3 bonds. M and X stay bonded at 2 of them.", "r²SCAN+rVV10": 1.91, "r²SCAN": 2.26, "rev-vdW-DF2": 2.04, "PBE0-D3(BJ)": 2.03}, {"member": "H₂O", "note": "It's over 3 bonds. The potential found a path of this reaction's own at only 14 of 24 random bonds. M and X stay bonded at 1 of them. A doubt at one of them: The path's own end is only 0.01 eV under its top, so the way on to the products' lowest form may pass higher. A doubt at one of them: With the gas taken from the path's start, the film relaxes to a form 0.15 eV over its first, so energies over the bare film may be too high by as much, and the barrier off by as much. The path's own end is only 0.11 eV under its top, so the way on to the products' lowest form may pass higher.", "r²SCAN+rVV10": 0.98, "r²SCAN": 1.25, "rev-vdW-DF2": 1.2, "PBE0-D3(BJ)": 1.14}, {"member": "CH₃OH", "note": "It's over 3 bonds. A doubt at one of them: The path's own end is only 0.03 eV under its top, so the way on to the products' lowest form may pass higher. A doubt at one of them: With the gas taken from the path's start, the film relaxes to a form 0.63 eV over its first, so energies over the bare film may be too high by as much, and the barrier off by as much. A doubt at one of them: With the gas taken from the path's start, the film relaxes to a form 0.53 eV over its first, so energies over the bare film may be too high by as much, and the barrier off by as much.", "r²SCAN+rVV10": 2.36, "r²SCAN": 2.89, "rev-vdW-DF2": 2.8, "PBE0-D3(BJ)": 2.52}, {"member": "HF", "note": "It's over 2 bonds. The potential found a path of this reaction's own at only 15 of 24 random bonds. Of the 3 typical bonds studied, the molecule falls apart from a start with the bond already open at 1. M and X stay bonded at 1 of them. A doubt at one of them: The path's own end is only 0.10 eV under its top, so the way on to the products' lowest form may pass higher.", "r²SCAN+rVV10": 0.66, "r²SCAN": 0.88, "rev-vdW-DF2": 0.94, "PBE0-D3(BJ)": 0.95}, {"member": "HCl", "note": "Of the 3 typical bonds studied, the molecule falls apart with no barrier once it's put there at 3."}], "agreement": {"margin": 0.1, "all methods": {"on_each_member's_sign": {"agree": 5, "disagree": 0}, "on_each_pair's_order": {"agree": 10, "disagree": 0}}, "r²SCAN against r²SCAN+rVV10": {"on_each_member's_sign": {"agree": 5, "disagree": 0}, "on_each_pair's_order": {"agree": 10, "disagree": 0}, "mean_difference": 0.298, "mean_absolute_difference_as_percent_of_the_mean_size": 19.6, "mean_absolute_difference_in_changes_between_members_as_percent_of_their_mean_size": 21.9}, "rev-vdW-DF2 against r²SCAN+rVV10": {"on_each_member's_sign": {"agree": 5, "disagree": 0}, "on_each_pair's_order": {"agree": 10, "disagree": 0}, "mean_difference": 0.246, "mean_absolute_difference_as_percent_of_the_mean_size": 16.1, "mean_absolute_difference_in_changes_between_members_as_percent_of_their_mean_size": 17.1}, "PBE0-D3(BJ) against r²SCAN+rVV10": {"on_each_member's_sign": {"agree": 5, "disagree": 0}, "on_each_pair's_order": {"agree": 10, "disagree": 0}, "mean_difference": 0.136, "mean_absolute_difference_as_percent_of_the_mean_size": 10.2, "mean_absolute_difference_in_changes_between_members_as_percent_of_their_mean_size": 16.6}}}, {"quantity": "a typical energy of reaction, in eV", "methods_and_checks": ["Plane-wave PAW DFT in VASP 6.6.1, at Γ, in periodic amorphous cells with no surface, which a learned potential quenched or annealed and DFT relaxed. The learned potential PET-MAD searched the bonds, and r²SCAN+rVV10 repeated a few. The other methods are single points at its structures. A molecule H–Y splits across a bond M–X, to give M–Y and X–H. It reacts, with no second one to help it, and energies have no zero-point term. A top is a path's highest saddle, and its barrier counts from the lowest minimum found before it, inside the film. A lowest value is among the few bonds that DFT repeated, and a typical one is a mean over about three near the potential's median. Energies over the free gas include the strain of making room in a cell of fixed volume, which a surface would spare, and which can outweigh the bonds' own energies in a dense film or for a large molecule. At a metal, Y usually ends among several cations, of which M is only one and needn't be the nearest, so a film's different bonds can give much the same products. In a silicate X may have no second Si, so that the reaction there cuts no bridge between two Si. These reactions missed our thin check against measurements: the lowest energies of reaction were about 1.1 eV (530%) too low, the measured ones lay between our lowest and typical ones, and one of three orders was wrong. In small molecules all four functionals put such tops about 0.2 eV (15%) under CCSD(T)'s, so their agreement doesn't bound the error. A typical value is also unsure by about 0.2 eV (11 to 27%), from the choice of bonds. In films with a metal, a harder search moved values by up to 0.4 eV (about half their size), and a large molecule's typical ones by far more."], "members": [{"member": "H₂", "note": "It's over 3 bonds.", "r²SCAN+rVV10": 1.44, "r²SCAN": 1.56, "rev-vdW-DF2": 1.54, "PBE0-D3(BJ)": 1.38}, {"member": "NH₃", "note": "It's over 3 bonds. M and X stay bonded at 2 of them.", "r²SCAN+rVV10": 1.32, "r²SCAN": 1.68, "rev-vdW-DF2": 1.47, "PBE0-D3(BJ)": 1.45}, {"member": "H₂O", "note": "It's over 3 bonds. The potential found a path of this reaction's own at only 14 of 24 random bonds. M and X stay bonded at 1 of them. A doubt at one of them: With the gas taken from the path's start, the film relaxes to a form 0.15 eV over its first, so energies over the bare film may be too high by as much, and the barrier off by as much.", "r²SCAN+rVV10": 0.26, "r²SCAN": 0.53, "rev-vdW-DF2": 0.51, "PBE0-D3(BJ)": 0.38}, {"member": "CH₃OH", "note": "It's over 3 bonds. A doubt at one of them: With the gas taken from the path's start, the film relaxes to a form 0.63 eV over its first, so energies over the bare film may be too high by as much, and the barrier off by as much. A doubt at one of them: With the gas taken from the path's start, the film relaxes to a form 0.53 eV over its first, so energies over the bare film may be too high by as much, and the barrier off by as much.", "r²SCAN+rVV10": 1.92, "r²SCAN": 2.45, "rev-vdW-DF2": 2.41, "PBE0-D3(BJ)": 2.07}, {"member": "HF", "note": "It's over 3 bonds. The potential found a path of this reaction's own at only 15 of 24 random bonds. M and X stay bonded at 1 of them.", "r²SCAN+rVV10": 0.4, "r²SCAN": 0.61, "rev-vdW-DF2": 0.74, "PBE0-D3(BJ)": 0.66}, {"member": "HCl", "note": "It's over 3 bonds. The potential found a path of this reaction's own at only 13 of 24 random bonds. M and X stay bonded at 1 of them. A doubt at one of them: With the gas taken from the path's start, the film relaxes to a form 0.42 eV over its first, so energies over the bare film may be too high by as much. A doubt at one of them: With the gas taken from the path's start, the film relaxes to a form 0.10 eV over its first, so energies over the bare film may be too high by as much.", "r²SCAN+rVV10": 0.31, "r²SCAN": 0.7, "rev-vdW-DF2": 0.6, "PBE0-D3(BJ)": 0.33}], "agreement": {"margin": 0.1, "all methods": {"on_each_member's_sign": {"agree": 6, "disagree": 0}, "on_each_pair's_order": {"agree": 11, "disagree": 1, "too_close_to_tell": 3}}, "r²SCAN against r²SCAN+rVV10": {"on_each_member's_sign": {"agree": 6, "disagree": 0}, "on_each_pair's_order": {"agree": 11, "disagree": 1, "too_close_to_tell": 3}, "mean_difference": 0.313, "mean_absolute_difference_as_percent_of_the_mean_size": 33.3, "mean_absolute_difference_in_changes_between_members_as_percent_of_their_mean_size": 21.3}, "rev-vdW-DF2 against r²SCAN+rVV10": {"on_each_member's_sign": {"agree": 6, "disagree": 0}, "on_each_pair's_order": {"agree": 12, "disagree": 0, "too_close_to_tell": 3}, "mean_difference": 0.27, "mean_absolute_difference_as_percent_of_the_mean_size": 28.7, "mean_absolute_difference_in_changes_between_members_as_percent_of_their_mean_size": 20.3}, "PBE0-D3(BJ) against r²SCAN+rVV10": {"on_each_member's_sign": {"agree": 6, "disagree": 0}, "on_each_pair's_order": {"agree": 12, "disagree": 0, "too_close_to_tell": 3}, "mean_difference": 0.103, "mean_absolute_difference_as_percent_of_the_mean_size": 13.1, "mean_absolute_difference_in_changes_between_members_as_percent_of_their_mean_size": 15.9}}}]}